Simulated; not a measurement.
{"formula": "AuS", "space_group": "C2/m", "property": "orbital make-up of the electronic states", "method": {"name": "r²SCAN+rVV10, with Löwdin's projections of the states", "program": "our DFT code", "known_error": "In our tests on 61 crystals, our DFT code and VASP agreed within 0.05 eV on a centre and 1 point on a share nine times in ten, but another choice of orbitals often changes a share by 10 to 60% of itself, and typically moves a centre by 0.1 eV, or by 0.3 for an early metal's d and 0.7 for a metal's p."}, "notes": ["Our DFT code projects the states on free atoms' orbitals, made orthogonal by Löwdin's method, and our own script averages over energy, so counts and shares are approximate.", "A shell's centre is the mean energy of the middle 80% of its filled states, over all its element's atoms, and its marks are the means around their 10% and 90% points. Its count includes its share of the bonds, so a formally empty shell has one too.", "Energies are from the valence-band top, and states are counted down to −12 eV, or −17 for S 3p. A shell may have gaps between its marks, so its centre is a mean and needn't be a level. Weight in a distant band can pull a mark far out, and the centre too.", "The shares of the highest filled and the lowest empty state are means over any states that are degenerate with them. Those within 0.3 eV can differ, since a flatter band nearby can outweigh that state.", "The rest of the states lies in shells that aren't named, such as most elements' outer s, or in no orbital, as between the atoms. Most metals' empty p shells aren't projected on, so their neighbours' counts and shares take in part of that weight.", "These states are calculated without spin–orbit coupling, which would split Au 5d."], "caution": "The crystal's structure or ground state is in some doubt; see the notes after the results.", "structure": {"cell": {"a": 8.185, "b": 3.503, "c": 6.198, "beta": 103.95}, "sites": [["Au", "2a", 0, 0, 0], ["Au", "2d", 0, 0.5, 0.5], ["S", "4i", 0.1454, 0, 0.7252]], "relaxed_in": "r²SCAN+rVV10", "starting_structure": "a calculated one from the Open Quantum Materials Database"}, "values": {"filled_shells": {"Au 5d": {"electrons_per_atom": 9.3, "centre_eV": -3.64, "lower_mark_eV": -6.1, "upper_mark_eV": -1.7}, "S 3p": {"electrons_per_atom": 4.5, "centre_eV": -3.45, "lower_mark_eV": -6.6, "upper_mark_eV": -0.9}}, "shares_within_0.3_eV_of_the_valence_band_top_percent": {"S 3p": 65, "Au 5d": 26, "the rest": 8}, "shares_within_0.3_eV_of_the_conduction_band_bottom_percent": {"S 3p": 57, "Au 5d": 32, "the rest": 12}, "shares_of_the_highest_filled_state_percent": {"S 3p": 73, "Au 5d": 23, "the rest": 4}, "shares_of_the_lowest_empty_state_percent": {"S 3p": 55, "Au 5d": 33, "the rest": 11}}, "ground_state": {"method": "r²SCAN+rVV10", "program": "our DFT code", "energy_above_hull_meV_per_atom": 0, "magnetic_order": "none"}, "notes_on_the_results": {"notes": ["The remaining notes are on the crystal's structure and ground state.", "At its size, the gap in r²SCAN+rVV10 is typically 20 to 40% too narrow, by our tests, and can be under half the real one."]}, "run_times": {"this_property": ["Our DFT code, r²SCAN+rVV10 single point with density of states (4 atoms, 405 k-points, 2,601-point k-mesh for the density of states): 11 s on 16 vCPUs (AMD EPYC)."]}}